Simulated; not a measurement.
{"series": "Exchange of X in RuX2 with H2O, in the gas", "what_changes": "the ligand X", "about": "These values are gathered from the members' own records, and the series may have further members that aren't given here. A pair of members is compared in the methods that have both. The methods disagree on it if two put it in opposite orders, each by more than any stated margin, and it's otherwise too close to tell if one is within that margin. Signs are counted likewise. A percentage is null where the mean size is within the margin. Agreement between methods doesn't show that they're right.", "quantities": [{"quantity": "the reaction's enthalpy at 298 K, in kJ/mol", "methods_and_checks": ["Single points, in Gaussian bases, on PBE0-D3(BJ) structures, with shared vibrational and spin–orbit terms. CCSD(T) is in a triple-zeta basis, with MP2's correction to quadruple zeta. A member may never have been made. The check that follows covers only the members that are marked as within it. On 30 measured exchange enthalpies (nearly all the mean, per ligand, of replacing all of a centre's halides, methyls or hydrides with HF or water), ωB97M-V is off by a mean of 5 kJ/mol (11%), and passes the marks that were set beforehand."], "members": [{"member": "RuCp2 (X = Cp)", "ωB97M-V": 271.8, "PBE0-D3(BJ)": 273.1, "r²SCAN-D4": 256.9, "ωB97M(2)": 296.0, "CCSD(T)": 283.3}, {"member": "Ru(EtCp)2 (X = EtCp, ethylcyclopentadienyl)", "ωB97M-V": 271.2, "PBE0-D3(BJ)": 269.7, "r²SCAN-D4": 250.9, "ωB97M(2)": 295.1, "CCSD(T)": 283.3}, {"member": "Ru(acac)2 (X = acac, acetylacetonato)", "note": "In ωB97M-V the quintet of Ru(OH)(acac) is only 14 kJ/mol higher, which is too little to be sure of its spin. Its own record has more doubts.", "ωB97M-V": 157.6, "PBE0-D3(BJ)": 156.6, "r²SCAN-D4": 160.0, "ωB97M(2)": 170.0}, {"member": "Ru(hfac)2 (X = hfac, hexafluoroacetylacetonato)", "note": "In ωB97M-V the quintet of Ru(OH)(hfac) is only 16 kJ/mol higher, which is too little to be sure of its spin.", "ωB97M-V": 163.3, "PBE0-D3(BJ)": 167.6, "r²SCAN-D4": 175.1, "ωB97M(2)": 176.4}, {"member": "Ru(Me-amd)2 (X = Me-amd, N,N'-dimethylacetamidinato)", "ωB97M-V": 124.6, "PBE0-D3(BJ)": 127.7, "r²SCAN-D4": 118.9, "ωB97M(2)": 134.8}, {"member": "Ru(iPr-amd)2 (X = iPr-amd, N,N'-diisopropylacetamidinato)", "ωB97M-V": 115.6, "PBE0-D3(BJ)": 114.9, "r²SCAN-D4": 101.3, "ωB97M(2)": 123.5}], "agreement": {"margin": 4.0, "all methods": {"on_each_member's_sign": {"agree": 6, "disagree": 0}, "on_each_pair's_order": {"agree": 14, "disagree": 0, "too_close_to_tell": 1}}, "PBE0-D3(BJ) against ωB97M-V": {"on_each_member's_sign": {"agree": 6, "disagree": 0}, "on_each_pair's_order": {"agree": 14, "disagree": 0, "too_close_to_tell": 1}, "mean_difference": 0.917, "mean_absolute_difference_as_percent_of_the_mean_size": 1.1, "mean_absolute_difference_in_changes_between_members_as_percent_of_their_mean_size": 3.5}, "r²SCAN-D4 against ωB97M-V": {"on_each_member's_sign": {"agree": 6, "disagree": 0}, "on_each_pair's_order": {"agree": 14, "disagree": 0, "too_close_to_tell": 1}, "mean_difference": -6.83, "mean_absolute_difference_as_percent_of_the_mean_size": 6.3, "mean_absolute_difference_in_changes_between_members_as_percent_of_their_mean_size": 18.0}, "ωB97M(2) against ωB97M-V": {"on_each_member's_sign": {"agree": 6, "disagree": 0}, "on_each_pair's_order": {"agree": 14, "disagree": 0, "too_close_to_tell": 1}, "mean_difference": 15.3, "mean_absolute_difference_as_percent_of_the_mean_size": 8.3, "mean_absolute_difference_in_changes_between_members_as_percent_of_their_mean_size": 10.1}, "CCSD(T) against ωB97M-V": {"on_each_member's_sign": {"agree": 2, "disagree": 0}, "on_each_pair's_order": {"agree": 0, "disagree": 0, "too_close_to_tell": 1}, "mean_difference": 11.8, "mean_absolute_difference_as_percent_of_the_mean_size": 4.3, "mean_absolute_difference_in_changes_between_members_as_percent_of_their_mean_size": null}}}, {"quantity": "the saddle point's enthalpy over the separate reactants at 298 K, in kJ/mol", "methods_and_checks": ["Single points, in Gaussian bases, on PBE0-D3(BJ) structures, with shared vibrational and spin–orbit terms. CCSD(T) is in a triple-zeta basis, with MP2's correction to quadruple zeta. A member may never have been made. The check that follows covers only the members that are marked as within it. A check on 9 measured activation energies (of β-hydride elimination from alkyls of B, Al and Ga, and of the decay of SiH4, Si2H6 and GeH4) missed its marks, as only 5 gave a saddle in PBE0. With ωB97M-V added for such saddles, 9 of the same cases give one, and ωB97M-V is off by a mean of 10 kJ/mol (6.3%), and most on Si2H6, whose saddle lies under its products. Its changes between like molecules are 83% off, and too few are clear for a verdict. Any complex of the two reactants isn't calculated here. Where a Lewis acid meets a base such as NH3 or H2O, the barrier from their complex can be higher by 100 kJ/mol or more."], "members": [{"member": "RuCp2 (X = Cp)", "note": "In enthalpy the saddle lies below the separate products, so parting those takes more than this barrier.", "ωB97M-V": 223.4, "PBE0-D3(BJ)": 206.7, "r²SCAN-D4": 178.3, "ωB97M(2)": 225.9, "CCSD(T)": 223.5}, {"member": "Ru(EtCp)2 (X = EtCp, ethylcyclopentadienyl)", "note": "In enthalpy the saddle lies below the separate products, so parting those takes more than this barrier.", "ωB97M-V": 210.7, "PBE0-D3(BJ)": 195.8, "r²SCAN-D4": 167.2, "ωB97M(2)": 212.2, "CCSD(T)": 212.2}, {"member": "Ru(hfac)2 (X = hfac, hexafluoroacetylacetonato)", "note": "In enthalpy the saddle lies below the separate products, so parting those takes more than this barrier. In ωB97M-V the quintet of Ru(OH)(hfac) is only 16 kJ/mol higher, which is too little to be sure of its spin. ", "ωB97M-V": 141.5, "PBE0-D3(BJ)": 121.8, "r²SCAN-D4": 101.0, "ωB97M(2)": 131.0}, {"member": "Ru(Me-amd)2 (X = Me-amd, N,N'-dimethylacetamidinato)", "note": "In enthalpy the saddle lies below the separate products, so parting those takes more than this barrier.", "ωB97M-V": 14.6, "PBE0-D3(BJ)": 15.4, "r²SCAN-D4": 10.1, "ωB97M(2)": 19.6}, {"member": "Ru(iPr-amd)2 (X = iPr-amd, N,N'-diisopropylacetamidinato)", "note": "In enthalpy the saddle lies below the separate products, so parting those takes more than this barrier.", "ωB97M-V": 0.8, "PBE0-D3(BJ)": -6.3, "r²SCAN-D4": -12.9, "ωB97M(2)": 5.7}], "agreement": {"margin": 4.0, "all methods": {"on_each_member's_sign": {"agree": 4, "disagree": 1}, "on_each_pair's_order": {"agree": 10, "disagree": 0}}, "PBE0-D3(BJ) against ωB97M-V": {"on_each_member's_sign": {"agree": 4, "disagree": 0, "too_close_to_tell": 1}, "on_each_pair's_order": {"agree": 10, "disagree": 0}, "mean_difference": -11.5, "mean_absolute_difference_as_percent_of_the_mean_size": 10.0, "mean_absolute_difference_in_changes_between_members_as_percent_of_their_mean_size": 7.9}, "r²SCAN-D4 against ωB97M-V": {"on_each_member's_sign": {"agree": 4, "disagree": 0, "too_close_to_tell": 1}, "on_each_pair's_order": {"agree": 10, "disagree": 0}, "mean_difference": -29.5, "mean_absolute_difference_as_percent_of_the_mean_size": 24.9, "mean_absolute_difference_in_changes_between_members_as_percent_of_their_mean_size": 17.3}, "ωB97M(2) against ωB97M-V": {"on_each_member's_sign": {"agree": 4, "disagree": 0, "too_close_to_tell": 1}, "on_each_pair's_order": {"agree": 10, "disagree": 0}, "mean_difference": 0.68, "mean_absolute_difference_as_percent_of_the_mean_size": 4.1, "mean_absolute_difference_in_changes_between_members_as_percent_of_their_mean_size": 5.4}, "CCSD(T) against ωB97M-V": {"on_each_member's_sign": {"agree": 2, "disagree": 0}, "on_each_pair's_order": {"agree": 1, "disagree": 0}, "mean_difference": 0.8, "mean_absolute_difference_as_percent_of_the_mean_size": 0.4, "mean_absolute_difference_in_changes_between_members_as_percent_of_their_mean_size": 11.0}}}]}